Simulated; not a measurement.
{"material": "amorphous SiO₂/largely crystalline HfO₂ with an oxide layer of 50% La and 50% Nb", "family": "dipole layers between amorphous silica and largely crystalline hafnia", "design": {"dopant": "La", "codopant": "Nb", "share": 50}, "added_cations_1e14_per_cm2": {"La": 3.63, "Nb": 3.63}, "method": "Learned potentials made this structure. NEP89 quenched the two films, and PET-MAD relaxed them, and then, with every mass set to 25 u, melted the middle of the stack at 5000 K, held it at 3200 K for 4.5 ps, cooled it to 1400 K in 9 ps and then to 100 K, and relaxed it. r²SCAN at 500 eV (PAW, Γ point, dipole correction) then relaxed it for up to 12 steps, towards 0.12 eV/Å. Atoms tagged 0 stayed where the potentials put them, and those tagged 2 moved as one body. The undoped stacks' and crystalline oxides' values were calculated beforehand in the DFT code, with the same PAW files. A threshold shift is the vacuum step of a blank, which is the same stack with a layer of HfO₂, less this stack's.", "check_against_measurements": "This method missed its check: for six elements, differences between mean shifts were 0.32 V off, where 0.25 was allowed and predicting no change gives 0.44. That supports a large change's direction, and not its size. The other quantities are unchecked. No measured shift was compared for Nb.", "limits": "There is no silicon channel, gate metal or fixed charge, and the layer was put at the interface by hand. The potentials have no explicit long-range electrostatics. PET-MAD's energies favour large dipoles more than r²SCAN's do, so it probably exaggerates differences between layers. The slab's free faces can set its gap. The melt's height is fixed by an assumed volume for each oxide, which the added thickness mostly repeats.", "note": "This is one small glass. Its step scatters from glass to glass by 0.6 to 1.2 V, depending on the layer, so only the mean of many is a prediction. A state's shares are as the DFT code divides it among the atoms, and another division would give other shares.", "zero_of_the_shifts": "The blank only adds HfO₂ to HfO₂, which should shift nothing, yet its vacuum step lies 0.26 ± 0.05 V from that of the stack with no layer, for an unknown cause. So the zero of these shifts is unsure by about that much, and those from the blank were mostly more negative than the measured ones.", "threshold_shift_of_all_cells_V": {"mean": -0.347, "standard_error": 0.067, "cells": 127, "mean_from_the_stack_with_no_layer": -0.077}, "r2SCAN": {"vacuum_step_hafnia_less_silica_eV": -1.155, "slab_gap_eV": 4.158, "highest_filled_state_shares": {"O": 0.95, "Si": 0.0, "Hf": 0.03, "La": 0.02, "Nb": 0.0}, "lowest_empty_state_shares": {"O": 0.34, "Si": 0.0, "Hf": 0.14, "La": 0.04, "Nb": 0.48}, "threshold_shift_V": -0.136, "largest_force_left_eV_per_angstrom": 0.08, "dopants": {"La": {"effective_coordination_number": 5.25, "oxygen_bond_angstrom": 2.429, "share_of_its_oxygens_on_Si": 0.2, "share_of_its_oxygens_on_Hf": 0.45}, "Nb": {"effective_coordination_number": 4.25, "oxygen_bond_angstrom": 1.886, "share_of_its_oxygens_on_Si": 0.12, "share_of_its_oxygens_on_Hf": 0.41}}, "Si_O_Si_bridges": 46, "oxygens_on_one_Si": 4, "O_O_bonds": 0}, "structure_from_the_learned_potentials": {"cell_angstrom": [10.5, 10.5, 30.0], "elements": "O Si O Si O O O Si Si Si Si O O O O O O O Si O O O O O O O O Si Si O O O Si Si Si Si O O O O O Si O Si Si O O Si O O O Si Si Si O O Si O O O O O O O O O O Si Si O O Si O O O Hf Hf O O O O Hf Hf O O Hf O O O Hf Hf O Hf O O O O O O Hf Hf Hf O Hf Hf O O O O O O O O O Hf Hf Hf O O O O Hf Hf O O O Hf O O Hf O Hf Hf O Hf O O O O Hf O O O O O O O O O La La La Nb O O Nb O O Nb O Nb O O O O La O O", "tags": "000111001000100001110011001000101100001100001110000111111100111110111110122111221122221221111121112222111211111111122221222222111121212122122222111111111111111111111111", "positions_angstrom": [[5.39, 8.342, 5.958], [2.246, 3.444, 6.042], [2.34, 6.485, 8.026], [1.94, 8.917, 11.798], [9.09, 5.304, 10.807], [5.316, 9.662, 12.669], [1.194, 2.421, 5.324], [0.856, 8.887, 6.54], [7.698, 4.723, 10.202], [4.861, 2.137, 6.656], [2.404, 6.354, 6.397], [0.125, 1.775, 7.649], [9.261, 9.701, 10.732], [1.341, 10.381, 6.103], [5.27, 7.155, 8.273], [6.27, 3.005, 6.668], [5.158, 4.375, 8.517], [2.999, 3.935, 9.714], [2.626, 1.32, 11.062], [5.417, 7.053, 12.873], [3.773, 2.955, 5.749], [7.704, 4.504, 8.552], [6.285, 1.428, 12.296], [3.868, 5.503, 11.551], [3.962, 6.274, 6.028], [1.108, 8.76, 8.138], [2.239, 8.184, 10.352], [6.443, 4.4, 7.521], [5.823, 9.786, 6.572], [7.312, 9.922, 5.983], [6.731, 10.311, 10.364], [1.628, 7.661, 5.802], [5.223, 6.483, 11.37], [6.291, 2.972, 11.87], [0.986, 2.712, 8.629], [5.941, 8.342, 9.129], [6.418, 5.698, 6.529], [5.719, 9.681, 8.2], [1.91, 0.067, 11.781], [8.437, 8.157, 12.89], [4.353, 1.982, 8.207], [0.433, 1.247, 6.146], [5.031, 0.62, 6.098], [8.786, 10.09, 6.535], [9.472, 9.205, 12.306], [5.165, 7.911, 10.523], [3.057, 8.382, 12.838], [1.553, 7.498, 9.039], [9.752, 8.802, 6.272], [9.444, 0.815, 5.684], [1.853, 4.984, 5.707], [2.796, 4.304, 11.26], [0.097, 5.174, 10.278], [4.593, 8.399, 13.391], [9.433, 0.072, 13.241], [2.668, 2.776, 11.964], [5.595, 0.221, 11.494], [5.098, 3.084, 10.735], [0.121, 3.906, 9.276], [8.699, 10.322, 8.151], [7.56, 8.219, 9.257], [6.472, 5.657, 10.744], [6.191, 3.859, 13.19], [0.348, 6.587, 9.581], [1.713, 1.71, 9.752], [2.088, 3.343, 7.641], [1.24, 4.887, 11.472], [8.126, 9.724, 9.598], [4.4, 3.224, 9.282], [7.595, 3.288, 10.946], [4.149, 0.706, 10.817], [5.295, 6.881, 6.672], [6.648, 7.636, 17.147], [7.725, 0.556, 24.672], [7.397, 9.306, 22.858], [10.281, 2.239, 17.228], [9.813, 2.34, 20.53], [7.176, 3.773, 16.93], [10.166, 0.561, 24.621], [4.868, 9.312, 22.662], [7.58, 9.81, 15.325], [7.303, 4.022, 19.026], [1.034, 4.056, 23.147], [2.474, 4.054, 24.674], [4.915, 7.56, 24.62], [8.871, 5.806, 24.247], [8.911, 2.72, 18.643], [7.725, 4.056, 24.676], [2.148, 2.306, 22.859], [1.995, 4.191, 19.284], [7.074, 7.378, 19.08], [0.429, 4.144, 16.875], [4.599, 5.778, 20.555], [0.596, 9.259, 19.055], [2.475, 0.555, 24.673], [10.186, 2.096, 15.161], [8.712, 7.792, 20.322], [8.827, 0.58, 20.358], [7.397, 2.307, 22.86], [3.619, 5.805, 24.248], [3.62, 9.304, 24.247], [6.284, 4.057, 23.148], [8.985, 0.716, 16.867], [9.76, 5.834, 20.492], [9.834, 9.42, 20.626], [2.147, 9.306, 22.859], [3.546, 0.854, 20.168], [3.513, 7.59, 20.786], [6.005, 7.467, 20.925], [0.74, 4.15, 20.952], [0.886, 2.3, 19.11], [6.036, 4.11, 20.959], [5.885, 0.542, 21.116], [2.612, 2.862, 14.936], [4.915, 2.291, 20.584], [1.034, 0.556, 23.148], [8.871, 2.306, 24.249], [10.166, 4.061, 24.618], [10.12, 2.313, 22.663], [8.686, 4.035, 20.736], [7.726, 7.556, 24.673], [1.035, 7.556, 23.145], [8.87, 9.306, 24.248], [2.475, 7.554, 24.671], [10.119, 9.315, 22.662], [10.118, 5.815, 22.662], [4.715, 9.37, 20.488], [0.72, 7.494, 21.012], [6.053, 2.345, 18.962], [2.01, 7.59, 19.37], [2.147, 5.804, 22.859], [1.88, 0.34, 19.194], [6.284, 7.556, 23.147], [6.102, 9.293, 19.064], [6.284, 0.555, 23.147], [3.179, 5.87, 19.003], [7.397, 5.805, 22.861], [10.166, 7.561, 24.618], [3.178, 3.293, 17.828], [3.62, 2.305, 24.249], [4.87, 2.312, 22.665], [4.915, 4.06, 24.62], [4.916, 0.557, 24.619], [4.868, 5.814, 22.664], [5.804, 5.734, 18.898], [4.695, 1.133, 16.424], [1.266, 5.838, 14.995], [0.468, 8.537, 12.321], [3.198, 9.247, 18.945], [4.541, 6.795, 16.7], [6.672, 0.526, 17.551], [7.636, 7.447, 14.906], [3.125, 2.044, 16.465], [5.948, 5.566, 15.31], [0.854, 0.515, 21.003], [8.652, 0.736, 14.87], [3.492, 3.895, 20.577], [4.745, 8.317, 14.975], [7.053, 4.065, 15.055], [8.635, 4.829, 14.6], [0.572, 6.167, 16.676], [0.633, 5.846, 18.946], [9.573, 7.093, 16.372], [1.642, 0.988, 17.158], [8.392, 5.774, 18.927], [0.629, 3.885, 14.132], [1.976, 7.317, 17.238], [7.358, 2.032, 14.836]]}, "structure_after_r2SCAN": {"cell_angstrom": [10.5, 10.5, 30.0], "elements": "O Si O Si O O O Si Si Si Si O O O O O O O Si O O O O O O O O Si Si O O O Si Si Si Si O O O O O Si O Si Si O O Si O O O Si Si Si O O Si O O O O O O O O O O Si Si O O Si O O O Hf Hf O O O O Hf Hf O O Hf O O O Hf Hf O Hf O O O O O O Hf Hf Hf O Hf Hf O O O O O O O O O Hf Hf Hf O O O O Hf Hf O O O Hf O O Hf O Hf Hf O Hf O O O O Hf O O O O O O O O O La La La Nb O O Nb O O Nb O Nb O O O O La O O", "tags": "000111001000100001110011001000101100001100001110000111111100111110111110122111221122221221111121112222111211111111122221222222111121212122122222111111111111111111111111", "positions_angstrom": [[5.39, 8.342, 5.958], [2.246, 3.444, 6.042], [2.34, 6.485, 8.026], [1.914, 8.918, 11.771], [9.098, 5.293, 10.813], [5.285, 9.679, 12.596], [1.194, 2.421, 5.324], [0.856, 8.887, 6.54], [7.696, 4.729, 10.202], [4.861, 2.137, 6.656], [2.404, 6.354, 6.397], [0.125, 1.775, 7.649], [9.292, 9.782, 10.686], [1.341, 10.381, 6.103], [5.27, 7.155, 8.273], [6.27, 3.005, 6.668], [5.158, 4.375, 8.517], [2.985, 3.952, 9.694], [2.623, 1.315, 11.034], [5.398, 7.082, 12.836], [3.773, 2.955, 5.749], [7.704, 4.504, 8.552], [6.242, 1.456, 12.288], [3.866, 5.504, 11.523], [3.962, 6.274, 6.028], [1.108, 8.76, 8.138], [2.248, 8.175, 10.34], [6.443, 4.4, 7.521], [5.823, 9.786, 6.572], [7.312, 9.922, 5.983], [6.74, 10.365, 10.345], [1.628, 7.661, 5.802], [5.212, 6.485, 11.343], [6.247, 2.994, 11.85], [0.986, 2.712, 8.629], [5.941, 8.342, 9.129], [6.418, 5.698, 6.529], [5.719, 9.681, 8.2], [1.913, 0.06, 11.751], [8.372, 8.289, 12.792], [4.353, 1.982, 8.207], [0.433, 1.247, 6.146], [5.031, 0.62, 6.098], [8.786, 10.09, 6.535], [9.476, 9.28, 12.255], [5.143, 7.916, 10.502], [3.018, 8.374, 12.813], [1.553, 7.498, 9.039], [9.752, 8.802, 6.272], [9.444, 0.815, 5.684], [1.853, 4.984, 5.707], [2.808, 4.289, 11.25], [0.1, 5.178, 10.263], [4.558, 8.43, 13.317], [9.506, 0.147, 13.179], [2.684, 2.758, 11.916], [5.58, 0.255, 11.45], [5.082, 3.092, 10.704], [0.121, 3.906, 9.276], [8.699, 10.322, 8.151], [7.557, 8.24, 9.28], [6.477, 5.68, 10.719], [6.071, 3.945, 13.109], [0.339, 6.59, 9.566], [1.704, 1.705, 9.732], [2.088, 3.343, 7.641], [1.247, 4.891, 11.451], [8.123, 9.753, 9.597], [4.378, 3.232, 9.264], [7.58, 3.3, 10.96], [4.141, 0.713, 10.759], [5.295, 6.881, 6.672], [6.499, 7.838, 16.989], [7.604, 0.855, 24.472], [7.276, 9.605, 22.659], [10.23, 2.558, 17.032], [9.746, 2.626, 20.328], [7.134, 3.939, 16.788], [10.045, 0.86, 24.421], [4.747, 9.611, 22.463], [7.551, 10.054, 15.229], [7.231, 4.296, 18.885], [0.914, 4.355, 22.948], [2.353, 4.353, 24.474], [4.794, 7.859, 24.421], [8.75, 6.105, 24.048], [8.86, 3.023, 18.466], [7.604, 4.355, 24.476], [2.027, 2.605, 22.66], [1.916, 4.496, 19.114], [6.98, 7.663, 18.894], [0.242, 4.485, 16.611], [4.504, 6.078, 20.374], [0.527, 9.568, 18.843], [2.354, 0.854, 24.474], [10.184, 2.327, 14.982], [8.639, 8.104, 20.088], [8.745, 0.876, 20.143], [7.276, 2.606, 22.66], [3.498, 6.104, 24.049], [3.499, 9.603, 24.048], [6.164, 4.356, 22.949], [8.992, 0.978, 16.732], [9.668, 6.128, 20.297], [9.759, 9.725, 20.412], [2.026, 9.605, 22.659], [3.462, 1.19, 19.909], [3.426, 7.899, 20.596], [5.914, 7.765, 20.726], [0.639, 4.453, 20.763], [0.83, 2.621, 18.903], [5.941, 4.406, 20.776], [5.778, 0.838, 20.919], [2.529, 3.349, 14.736], [4.82, 2.588, 20.397], [0.913, 0.855, 22.948], [8.75, 2.605, 24.049], [10.045, 4.36, 24.418], [9.999, 2.612, 22.464], [8.593, 4.314, 20.565], [7.605, 7.855, 24.473], [0.914, 7.855, 22.946], [8.749, 9.605, 24.048], [2.354, 7.853, 24.472], [9.998, 9.614, 22.462], [9.998, 6.114, 22.462], [4.642, 9.678, 20.269], [0.621, 7.793, 20.814], [5.977, 2.636, 18.797], [1.923, 7.91, 19.187], [2.026, 6.103, 22.659], [1.806, 0.649, 18.956], [6.164, 7.855, 22.948], [6.032, 9.601, 18.858], [6.163, 0.854, 22.947], [3.082, 6.181, 18.848], [7.277, 6.104, 22.662], [10.045, 7.86, 24.418], [3.085, 3.75, 17.568], [3.499, 2.604, 24.05], [4.749, 2.61, 22.465], [4.794, 4.359, 24.42], [4.795, 0.856, 24.42], [4.748, 6.113, 22.464], [5.708, 5.999, 18.722], [4.692, 1.645, 16.175], [1.05, 6.25, 14.805], [0.438, 8.536, 12.27], [3.119, 9.55, 18.758], [4.4, 6.889, 16.615], [6.636, 0.88, 17.352], [7.466, 7.662, 14.805], [3.074, 2.473, 16.219], [5.794, 5.67, 15.218], [0.77, 0.828, 20.788], [8.686, 0.918, 14.743], [3.4, 4.192, 20.39], [4.739, 8.41, 14.893], [6.961, 4.24, 14.932], [8.498, 5.106, 14.462], [0.421, 6.519, 16.516], [0.536, 6.13, 18.748], [9.426, 7.474, 16.3], [1.642, 1.358, 16.95], [8.295, 6.052, 18.754], [0.41, 4.269, 14.009], [1.886, 7.603, 17.069], [7.424, 2.243, 14.662]]}, "run_times": ["melt and quench of 2 cells with the learned potential PET-MAD, 64 runs (168 atoms): 2,417 to 5,120 s each on 4 vCPUs (AMD EPYC, Intel Xeon).", "r²SCAN relaxation, 127 runs (168 atoms): 125 to 1,059 s each on 16 vCPUs (AMD EPYC, Intel Xeon).", "HSE06 single point, 4 runs (168 atoms): 414 to 1,059 s each on 16 vCPUs (AMD EPYC, Intel Xeon)."]}